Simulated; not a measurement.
{"formula": "Sc2MoFe3", "space_group": "P6_3/mmc", "property": "plasma frequency and Fermi velocity", "method": {"name": "r²SCAN", "program": "The DFT code and BoltzTraP2 26.3.1", "known_error": "In our tests on 28 metals, its plasma frequencies missed the measured ones by 13% in the median and were mostly too high, most of all in the magnets Fe and FeSn, at 1.7 and 2.6 times the measured."}, "notes": ["BoltzTraP2 interpolated the bands from 630 irreducible k-points. The sums over the Fermi surface are at 300 K, without spin–orbit coupling. The plasma frequency is Drude's, unscreened. All electrons are taken to have one mean free path λ, which isn't calculated. Correlations that make electrons heavier are left out.", "These are the figures of the magnetic order that is given, and can change much with that order.", "The remaining notes are on the crystal's structure and ground state.", "r²SCAN puts the magnetic metals Cr, Fe and Co too low in energy beside many of their compounds, so one that has been made can seem unstable, most of all where that element is among its competing phases.", "r²SCAN can give a metal moments that are too large, or that the real one lacks, and can choose the wrong order."], "structure": {"cell": {"a": 5.11, "c": 8.162}, "sites": [["Sc", "4f", "1/3", "2/3", 0.0615], ["Mo", "2a", 0, 0, 0], ["Fe", "6h", 0.8279, 0.6558, 0.25]], "relaxed_in": "r²SCAN", "starting_structure": "a calculated one from the Alexandria database"}, "values": {"plasma_frequency_eV": 2.63, "rms_fermi_velocity_1e5_m_per_s": 2.18, "resistivity_times_mean_free_path_1e-16_ohm_m2": 17.1, "lowest_plasma_frequency_eV": 2.11, "highest_plasma_frequency_eV": 2.85, "resistivity_times_mean_free_path_along_best_axis_1e-16_ohm_m2": 15.1, "resistivity_times_mean_free_path_along_worst_axis_1e-16_ohm_m2": 23.0}, "ground_state": {"method": "r²SCAN", "program": "dft", "energy_above_hull_meV_per_atom": 78, "magnetic_order": "antiferromagnetic"}, "notes_on_the_results": {"notes": ["The plasma frequency is 2.85 eV in the ab plane and 2.11 along c, with a root mean square of 2.63. On their own k-mesh, these sums have 0.85 states per eV and atom at the Fermi level.", "The resistivity times λ is 15.1 × 10⁻¹⁶ Ω m² in the ab plane and 23.0 along c, with a harmonic mean of 17.1."]}, "run_times": {"this_property": ["r²SCAN single point with band energies, 8 runs (12 atoms, 600 k-points, spin-polarised): from 21 s (bands at 48 k-points) to 81 s (bands at 259 k-points) on 16 vCPUs (AMD EPYC), summing to 7.1 min.", "BoltzTraP2, band interpolation and Boltzmann transport, 4 runs (12 atoms): from 4 s (18 bands, 48 irreducible k-points) to 8 s (18 bands, 630 irreducible k-points) on 4 vCPUs, summing to 24 s.", "Together these used 1.9 vCPU-hours."]}}